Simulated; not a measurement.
{"formula": "Cd4ZnTe5", "space_group": "R3m", "property": "point defect", "of": {"defect": "interstitial Te"}, "method": {"name": "r²SCAN+rVV10 supercell at one k-point, searched from several starting structures in PBEsol, corrected for its size, and set against HSE06's band edges", "program": "VASP 6.6.1, with our DFT code for the band edges and the permittivity, and pydefect 0.10.1 for the correction", "known_error": "This sort of defect wasn't checked systematically, but donors' levels deeper than 0.1 eV were 0.4 eV from measured ones on average, and anion vacancies' 0.6 eV; formation energies were 0.5 eV off for Schottky and Frenkel pairs, nearly all in halides, and a like calculation of neutral oxygen vacancies was 0.8 eV off."}, "notes": ["Charges from +2 to −2 were calculated, in a supercell of 70 atoms whose images lie 12.0 Å apart. There, at one mean-value k-point, away from Γ, VASP relaxed 16 defect structures with PBEsol, and then, with r²SCAN+rVV10, the best at each charge that the defect held. A relaxation stops, often at its first step in the second functional, once it is predicted to gain under 4 meV more in the first or 8 meV in the second, and that gain is counted. One that runs out of steps may have up to 50 meV left. The size correction (after Kumagai and Oba) uses a static permittivity of 10.5 to 10.7 by axis.", "Each charge's spin was chosen at a k-point that splits degenerate levels, and in PBEsol unless another came close there, so a higher one may be the true one. Only its likeliest places were calculated, so a lower one may have been missed. Only the nearest neighbours are listed, so longer bonds may be left out.", "The remaining notes are on the crystal's structure and ground state.", "Without spin–orbit coupling, a narrow gap in r²SCAN+rVV10 of a compound of Sb, Te, Hg or Tl can be too wide as well as too narrow.", "With spin–orbit coupling a gap in r²SCAN+rVV10 is usually too narrow, so it needn't be nearer the real one than the gap without."], "caution": "Some of these results are doubtful; see the notes after them.", "values": {"host_band_gap_eV": 1.57, "stable_charges": [1, 0], "transition_levels": [{"charges": "+1/0", "above_valence_band_eV": 0.46, "below_conduction_band_eV": 1.11}], "formation_energy_with_fermi_level_at_valence_band_top_eV": {"+2": 1.26, "+1": 1.02, "0": 1.49, "-2": 4.65}, "formation_energy_with_fermi_level_in_mid_gap_eV": 1.49, "growth_for_these_energies": {"favours_the_defect": "most", "chemical_potentials_from_elements_at_0_K_eV": {"Te": 0.0}, "in_equilibrium_with": ["the phases into which the crystal would decompose, in its place", "elemental Te"]}, "opposite_growth": {"chemical_potentials_from_elements_at_0_K_eV": {"Te": -1.03}, "in_equilibrium_with": ["the phases into which the crystal would decompose, in its place", "elemental Cd", "solid CdTe from the Materials Project"], "adds_to_formation_energy_eV": 1.03}, "unpaired_electrons": {"+1": 1, "0": 0}, "capture_of_a_carrier": {"charge_before": 1, "captures": "electron", "zero_phonon_line_eV": 1.11, "relaxation_energy_eV": 0.15, "mean_phonon_energy_meV": null, "huang_rhys_factor": null, "classical_barrier_to_nonradiative_capture_eV": null, "emission_peak_if_radiative_eV": 0.96, "emission_width_at_300_K_eV": 0.22}}, "structure": {"cell": {"a": 4.543, "c": 55.94}, "sites": [["Cd", "3a", 0, 0, 0], ["Cd", "3a", 0, 0, 0.1969], ["Cd", "3a", 0, 0, 0.4015], ["Cd", "3a", 0, 0, 0.5985], ["Zn", "3a", 0, 0, 0.7997], ["Te", "3a", 0, 0, 0.1465], ["Te", "3a", 0, 0, 0.3512], ["Te", "3a", 0, 0, 0.5482], ["Te", "3a", 0, 0, 0.7526], ["Te", "3a", 0, 0, 0.9497]], "relaxed_in": "r²SCAN+rVV10", "starting_structure": "a calculated one from the Alexandria database"}, "ground_state": {"method": "r²SCAN+rVV10", "program": "our DFT code", "energy_above_hull_meV_per_atom": 14, "magnetic_order": "none"}, "notes_on_the_results": {"notes": ["Aligned by the mean electrostatic potential, HSE06's valence-band top lies 0.23 eV below r²SCAN+rVV10's, and its conduction-band bottom 0.21 eV above r²SCAN+rVV10's, whose gap is 1.14 eV with the supercell's settings. These values leave out spin–orbit coupling, which narrows the ground state's gap by 0.26 eV. Unless it is said below, a deep level stays put while those edges move, so its depth changes by that edge's shift.", "No negative state was found to be stable in the gap (though the crossing (0/−2) lies only 0.01 eV inside the conduction band).", "At a charge of 0, it has 1 Zn at 2.61 Å, 1 Te at 2.69 Å and 1 Cd at 2.80 Å, and one Te atom has moved 1.2 Å away from it. At a charge of +1, with one unpaired electron and 79% of the atoms' spin on three Te, it has 1 Zn at 2.54 Å and 2 Te at 2.88 to 2.93 Å, and one Zn atom has moved 0.9 Å away from it.", "At a charge of −2 it or the atoms near it can rearrange, but the best such structure that was found misses being stable by 0.02 eV where it comes nearest: it has 3 Zn at 2.60 Å, and 3 Te atoms have moved 0.8 to 0.9 Å away from it.", "These energies put the crystal 14 meV per atom above its competing phases of other formulas, which is within the functional's error, so it is taken as level with them, which narrows the chemical potentials' range or fixes them.", "At a charge of +1 the defect can capture an electron from the conduction-band bottom, which frees 1.11 eV. The atoms then rearrange, by 32.6 amu^½ Å in mass-weighted distance, and give 0.15 eV to phonons, so the emission peaks at 0.96 eV. Of that relaxation, 0.05 eV is the correction for the cell's size, mostly for the ions' polarisation beyond it. The motion and its forces are only those within the cell. An atom moves by 1.5 Å or more, so that distance is too long if a like site lies nearer. By the forces that set off that motion, the phonons' mean energy is 20 meV, and so the Huang–Rhys factor is 7.6. That makes the band 0.13 eV wide at half its height in the cold, and 0.22 eV at 300 K. The two states' parabolas cross 1.5 eV up, which is the classical barrier to capture without light. Any error in HSE06's gap passes into these energies. One pair of parabolas doesn't describe so long a move, so the phonons' energy, the Huang–Rhys factor and the barrier can't be trusted. In our tests in GaN, this method's emission peaks were 0.15 to 0.9 eV too low.", "With the Fermi level at the valence-band top, the formation energy is 3.33 eV at a charge of −1. By these runs that charge is never stable, and in a larger cell the defect may not keep it."]}, "run_times": {"this_property": ["Our DFT code, r²SCAN single point, 2 runs (10 atoms): 5 s (25 k-points) and 25 s (128 k-points) on 4 vCPUs.", "Our DFT code, r²SCAN single point with band energies (10 atoms, 25 k-points, bands at 35 k-points): 5 s on 16 vCPUs (AMD EPYC).", "Our DFT code, r²SCAN single point with band energies, 2 runs (10 atoms): 9 s (64 k-points, bands at 4 k-points) and 12 s (25 k-points, bands at 7 k-points) on 4 vCPUs (Intel Xeon 6975P-C).", "Our DFT code, HSE06 single point with band energies (10 atoms, 49 k-points, bands at 1 k-point): 85 s on 16 vCPUs (AMD EPYC).", "Our DFT code, r²SCAN DFPT Γ-point phonons, permittivity and Born charges with their ground state (10 atoms, 100 k-points, 200-point k-mesh for the density and further k-points of its own for the field's response): 9 s on one H100 GPU.", "pydefect, finite-size charge corrections, 25 runs: 2 to 6 s each on 4 vCPUs (AMD EPYC), summing to 74 s.", "Its runs, timed or not, include those on the perfect crystal, and any on an element, but not those behind its hull of competing phases."]}}